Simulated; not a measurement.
{"formula": "La2CuAg", "space_group": "Pmn2_1", "property": "orbital make-up of the electronic states", "method": {"name": "r²SCAN, with Löwdin's projections of the states", "program": "our DFT code", "known_error": "In our tests on 61 crystals, our DFT code and VASP agreed within 0.05 eV on a centre and 1 point on a share nine times in ten, but another choice of orbitals often changes a share by 10 to 60% of itself, and typically moves a centre by 0.1 eV, or by 0.3 for an early metal's d and 0.7 for a metal's p."}, "notes": ["Our DFT code projects the states on free atoms' orbitals, made orthogonal by Löwdin's method, and our own script averages over energy, so counts and shares are approximate.", "A shell's centre is the mean energy of the middle 80% of its filled states, over all its element's atoms, and its marks are the means around their 10% and 90% points. Its count includes its share of the bonds, so a formally empty shell has one too.", "Energies are from the Fermi level, and states are counted down to −12 eV, or −17 for La 5d. A shell may have gaps between its marks, so its centre is a mean and needn't be a level. Weight in a distant band can pull a mark far out, and the centre too.", "Densities of states are of both spins, and are converged to about 5%, except beside narrow peaks and in dips. Those at the Fermi level are averaged over about 0.1 eV, so beside a steep edge they take in its tail.", "The rest of the states lies in shells that aren't named, such as most elements' outer s, or in no orbital, as between the atoms. Most metals' empty p shells aren't projected on, so their neighbours' counts and shares take in part of that weight.", "The d shell of La is wide enough to take in part of the neighbours' states, so its weight in the filled states and at the Fermi level can be too high.", "The f shell of La is empty in the free atom, so its count is mixed in from other states, and its weight in the filled states and at the Fermi level depends much on the projection."], "structure": {"cell": {"a": 4.804, "b": 7.702, "c": 5.799}, "sites": [["La", "2a", 0, 0.072, 0], ["La", "2a", 0, 0.5699, 0.2668], ["Cu", "2a", 0, 0.2142, 0.5034], ["Ag", "2a", 0, 0.7148, 0.768]], "relaxed_in": "r²SCAN", "starting_structure": "a calculated one from the Open Quantum Materials Database"}, "values": {"filled_shells": {"La 5d": {"electrons_per_atom": 2.3, "centre_eV": -1.58, "lower_mark_eV": -4.4, "upper_mark_eV": -0.2}, "La 4f": {"electrons_per_atom": 0.1, "centre_eV": -1.58, "lower_mark_eV": -5.0, "upper_mark_eV": -0.2}, "Cu 3d": {"electrons_per_atom": 9.7, "centre_eV": -3.08, "lower_mark_eV": -3.3, "upper_mark_eV": -2.8}, "Ag 4d": {"electrons_per_atom": 9.7, "centre_eV": -5.5, "lower_mark_eV": -5.7, "upper_mark_eV": -5.1}}, "states_at_the_fermi_level_per_eV_per_atom": 0.51, "mean_states_per_eV_per_atom_in_ranges_from_the_fermi_level": {"−1.5 to 0 eV": 0.66, "−0.3 to 0 eV": 0.82, "0 to 0.3 eV": 0.77, "0 to 1.5 eV": 1.3}, "shares_at_the_fermi_level_percent": {"La 5d": 72, "La 4f": 7, "Cu 3d": 2, "Ag 4d": 2, "the rest": 17}, "states_at_the_fermi_level_per_eV_per_atom_of_its_element": {"La 5d": 0.74, "La 4f": 0.076, "Cu 3d": 0.049, "Ag 4d": 0.032}}, "ground_state": {"method": "r²SCAN", "program": "our DFT code", "energy_above_hull_meV_per_atom": 20, "magnetic_order": "none"}, "notes_on_the_results": {"notes": ["Within 1.5 eV of the Fermi level the density of states, per eV and atom and averaged over about 0.1 eV, is highest (1.81) at +1.05 eV. Within 1.5 eV of the Fermi level it is lowest (0.083) at the lower end of that range."]}, "run_times": {"this_property": ["Our DFT code, r²SCAN single point with density of states (8 atoms, 240 k-points, 1,512-point k-mesh for the density of states): 64 s on 16 vCPUs (AMD EPYC)."]}}